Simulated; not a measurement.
{"material": "Rh₂Sb on InP(001)", "family": "metallic compounds on III–V and II–VI semiconductors", "design": {"semiconductor": "InP", "face": "(001)", "contact": "Rh2Sb"}, "name": "Rh₂Sb on InP(001)", "semiconductor": "InP", "semiconductor_face": "(001)", "contact": "Rh2Sb", "contact_structure": "relaxed from COD 7222905", "contact_space_group": "Pnma", "spin": "none, so any magnetic order is left out", "terminating_element": null, "segregated_element": null, "method": "Periodic cells of alternating semiconductor and contact, each with two interfaces and its own orientation of the contact, which takes the strain. The learned potential PET-MAD chose each cell's endings and arrangement. Our DFT code then relaxed all but the semiconductor's middle in r²SCAN (PAW, 480 eV). A barrier joins r²SCAN's Fermi level to the bulk's HSE06 band edges through the electrostatic potential in that middle, with spin–orbit coupling in the valence edge. It and the interface energy are means of the cell's two interfaces. The interface energy is against the bulk semiconductor and the strained contact, whose strain energy is the learned potential's, at the chemical potentials given, which are in the middle of any range that is left free, and against the pure element for any added atoms. That with no reservoir has each cell at the potentials that favour it least, of those that the two crystals allow. A relaxation has settled once its forces are under 0.12 eV/Å and the next step promises under 0.03 eV, or once they are under 0.35 eV/Å and two steps have gained under 0.03 eV.", "check_against_measurements": {"summary": "This method failed its comparison with measurements on such contacts. Against 47 published barriers of cleanly laid contacts on III–V crystals, nearly all pure metals and two on an antimony-covered face, it was 0.30 eV off (root mean square), and 0.19 eV too low on average. The difference between two contacts on one crystal was 0.22 eV off, which is worse than the 0.17 eV of predicting none, though the difference between two semiconductors under one metal did beat that. These compounds, the ordered alloys and interface energies are unchecked. So these values are this method's, and aren't known to be a real contact's.", "properties": {}}, "notes": ["every interface is clean and at 0 K; the search lets the outer 3 to 4 Å of each crystal mix, which for a reactive metal can take up most or all of the contact, as that may be only 11 Å thick", "the search is short and can miss the lowest arrangement, and the barriers have no image lowering or band bending", "the k-mesh is shifted to leave out the zone's centre, so states at a band's very edge aren't sampled; a negative barrier means that the Fermi level lies in the band, and its size is rough", "VASP supplied the band edges' small steps from the k-mesh to the true extrema, and the spin–orbit shift"], "caution": "Some of these results are doubtful; see the notes after them.", "electron_barrier_eV": 0.26, "hole_barrier_eV": 1.08, "hse06_band_gap_eV": 1.34, "interface_energy_J_per_m2": 0.26, "interface_energy_with_no_reservoir_J_per_m2": 0.48, "values_are": "means over the cells", "cells_without_a_result": 0, "barrier_standard_error_eV": 0.1, "barrier_standard_error_is": "from the 0.14 eV by which such a contact's cells usually scatter", "chemical_potentials_against_the_elements_eV": {"In": -0.38, "P": -0.38, "Rh": -0.28, "Sb": -0.55}, "cells": [{"contact_face": "(001)", "contact_strains_percent": [1.7, -5.7], "area_angstrom2": 69.7, "formula": "In32P34Rh48Sb24", "electron_barrier_eV": 0.26, "hole_barrier_eV": 1.08, "interface_energy_J_per_m2": 0.24, "rough_electron_barriers_at_the_semiconductors_upper_and_lower_faces_from_the_field_in_its_middle_eV": [0.17, 0.35], "k_mesh": [4, 2, 1], "largest_force_eV_per_angstrom": 0.086, "relaxation_settled": true, "thickest_mixed_layer_angstrom": 1.5, "contact_atoms": 72, "contact_atoms_over_3.6_angstrom_from_the_semiconductors": 47, "structure_from_the_learned_potential": {"lattice_angstrom": [[4.174, 4.174, 0.0], [-8.349, 8.349, 0.0], [-0.545, -1.784, 41.42]], "species": ["Rh", "Rh", "Rh", "Sb", "Sb", "Sb", "Rh", "Rh", "Rh", "Rh", "Rh", "Rh", "Sb", "Sb", "Sb", "Rh", "Rh", "P", "P", "P", "Rh", "In", "In", "In", "In", "P", "P", "P", "P", "In", "In", "In", "In", "P", "P", "P", "P", "In", "In", "In", "In", "P", "P", "P", "P", "In", "In", "In", "In", "P", "P", "P", "P", "In", "In", "In", "In", "P", "P", "P", "P", "In", "In", "In", "In", "P", "P", "P", "P", "In", "In", "In", "In", "P", "P", "P", "P", "In", "In", "In", "In", "Rh", "Rh", "P", "P", "P", "Rh", "Sb", "Sb", "Sb", "Rh", "Rh", "Rh", "Rh", "Rh", "Rh", "Sb", "Sb", "Sb", "Rh", "Rh", "Rh", "Rh", "Rh", "Rh", "Sb", "Sb", "Sb", "Rh", "Rh", "Rh", "Rh", "Rh", "Rh", "Sb", "Sb", "Sb", "Rh", "Rh", "Rh", "Rh", "Rh", "Rh", "Sb", "Sb", "Sb", "Rh", "Rh", "Rh", "Rh", "Rh", "Rh", "Sb", "Sb", "Sb", "Rh", "Rh", "Rh"], "cartesian_positions_angstrom": [[0.87, 2.494, -15.965], [-4.647, 8.007, -15.928], [-1.954, 5.238, -15.863], [-0.085, 7.12, -15.641], [2.764, 4.337, -15.666], [-2.81, 9.903, -15.629], [-7.262, 8.224, -14.844], [-1.837, 2.656, -14.688], [-4.5, 5.361, -14.59], [-5.169, 10.31, -14.084], [0.331, 4.71, -14.097], [-2.399, 7.547, -14.0], [0.687, 2.234, -13.347], [-4.922, 7.839, -13.308], [-2.068, 5.096, -13.151], [3.042, 4.646, -12.988], [-2.547, 10.212, -12.852], [1.334, 6.129, -12.717], [-0.961, 8.543, -12.598], [-4.594, 11.044, -12.006], [-3.406, 3.582, -11.33], [-1.153, 1.828, -10.438], [-2.253, 10.414, -10.284], [1.828, 2.125, -10.248], [-1.195, 6.326, -10.208], [-2.108, 4.128, -9.145], [-6.246, 8.313, -8.839], [-2.126, 8.339, -8.83], [2.122, 4.215, -8.802], [4.181, 4.136, -7.331], [-0.028, 4.182, -7.427], [0.05, 8.397, -7.443], [-4.179, 8.318, -7.341], [-0.002, 2.099, -5.923], [-0.011, 6.284, -5.951], [-4.164, 6.24, -5.892], [-4.173, 10.406, -5.88], [-2.087, 10.436, -4.428], [-6.262, 10.436, -4.428], [2.087, 6.262, -4.428], [-2.087, 6.262, -4.428], [-6.262, 8.349, -2.952], [2.087, 4.174, -2.952], [-2.087, 4.174, -2.952], [-2.087, 8.349, -2.952], [0.0, 8.349, -1.476], [-4.174, 8.349, -1.476], [4.174, 4.174, -1.476], [0.0, 4.174, -1.476], [-4.174, 6.262, 0.0], [-4.174, 10.436, 0.0], [0.0, 2.087, 0.0], [0.0, 6.262, 0.0], [2.087, 6.262, 1.476], [-2.087, 6.262, 1.476], [-2.087, 10.436, 1.476], [2.087, 2.087, 1.476], [-2.087, 4.174, 2.952], [-2.087, 8.349, 2.952], [-6.262, 8.349, 2.952], [2.087, 4.174, 2.952], [4.174, 4.174, 4.428], [0.0, 4.174, 4.428], [0.0, 8.349, 4.428], [-4.174, 8.349, 4.428], [-0.066, 2.089, 5.939], [-0.02, 6.256, 5.915], [-4.119, 6.252, 5.888], [-4.143, 10.448, 5.92], [-2.002, 10.385, 7.339], [2.07, 2.128, 7.32], [2.004, 6.276, 7.453], [-2.078, 6.206, 7.419], [-6.135, 8.363, 8.75], [-2.047, 8.308, 8.86], [-2.092, 4.18, 9.001], [1.953, 4.158, 8.982], [-4.05, 12.128, 10.06], [-4.12, 8.972, 10.195], [-0.028, 8.268, 10.45], [-0.111, 3.235, 10.461], [2.32, 5.395, 11.151], [-3.903, 10.589, 12.214], [-1.798, 9.976, 12.642], [3.628, 4.378, 12.693], [1.389, 6.724, 12.696], [-0.393, 8.199, 13.012], [-2.286, 6.361, 13.318], [0.465, 3.592, 13.324], [-5.374, 8.933, 13.425], [-1.975, 3.923, 14.31], [-4.708, 6.603, 14.337], [0.628, 1.14, 14.36], [-2.81, 8.962, 14.443], [2.862, 3.161, 14.457], [0.272, 5.933, 14.539], [-0.297, 8.425, 15.792], [-3.047, 11.236, 15.824], [2.566, 5.687, 15.816], [-2.228, 6.492, 15.972], [0.392, 3.529, 16.057], [-5.239, 8.999, 16.07], [-5.166, 6.278, 17.241], [0.396, 0.744, 17.283], [-2.423, 3.558, 17.21], [-3.397, 8.082, 17.645], [2.195, 2.532, 17.605], [-0.621, 5.312, 17.636], [-0.877, 7.823, 18.35], [-3.661, 10.592, 18.318], [1.896, 5.043, 18.298], [-2.956, 5.746, 19.154], [-5.752, 8.509, 19.152], [-0.192, 2.954, 19.145], [-5.469, 6.018, 19.861], [0.095, 0.452, 19.878], [-2.684, 3.235, 19.842], [-3.116, 8.378, 20.232], [2.448, 2.807, 20.204], [-0.323, 5.586, 20.222], [-0.433, 8.262, 21.347], [-3.222, 11.048, 21.371], [2.339, 5.487, 21.357], [-2.254, 6.447, 21.701], [-5.046, 9.238, 21.702], [0.53, 3.659, 21.706], [-4.758, 6.729, 22.405], [0.806, 1.164, 22.415], [-1.973, 3.948, 22.406], [-2.646, 8.818, 23.27], [2.908, 3.277, 23.264], [0.107, 6.035, 23.267], [-4.321, 4.358, 23.941], [-7.11, 7.135, 23.977], [-1.571, 1.614, 23.955], [-2.544, 6.176, 24.3], [-5.3, 8.944, 24.297], [0.246, 3.396, 24.317]]}, "structure_relaxed_in_r2scan": {"lattice_angstrom": [[4.174, 4.174, 0.0], [-8.349, 8.349, 0.0], [-0.48, -1.735, 41.469]], "species": ["Rh", "Rh", "Rh", "Sb", "Sb", "Sb", "Rh", "Rh", "Rh", "Rh", "Rh", "Rh", "Sb", "Sb", "Sb", "Rh", "Rh", "P", "P", "P", "Rh", "In", "In", "In", "In", "P", "P", "P", "P", "In", "In", "In", "In", "P", "P", "P", "P", "In", "In", "In", "In", "P", "P", "P", "P", "In", "In", "In", "In", "P", "P", "P", "P", "In", "In", "In", "In", "P", "P", "P", "P", "In", "In", "In", "In", "P", "P", "P", "P", "In", "In", "In", "In", "P", "P", "P", "P", "In", "In", "In", "In", "Rh", "Rh", "P", "P", "P", "Rh", "Sb", "Sb", "Sb", "Rh", "Rh", "Rh", "Rh", "Rh", "Rh", "Sb", "Sb", "Sb", "Rh", "Rh", "Rh", "Rh", "Rh", "Rh", "Sb", "Sb", "Sb", "Rh", "Rh", "Rh", "Rh", "Rh", "Rh", "Sb", "Sb", "Sb", "Rh", "Rh", "Rh", "Rh", "Rh", "Rh", "Sb", "Sb", "Sb", "Rh", "Rh", "Rh", "Rh", "Rh", "Rh", "Sb", "Sb", "Sb", "Rh", "Rh", "Rh"], "cartesian_positions_angstrom": [[0.823, 2.485, -16.055], [-4.67, 7.968, -15.983], [-2.012, 5.212, -15.882], [-0.121, 7.114, -15.659], [2.697, 4.312, -15.688], [-2.841, 9.837, -15.641], [-7.297, 8.177, -14.94], [-1.85, 2.626, -14.696], [-4.513, 5.38, -14.557], [-5.132, 10.34, -14.016], [0.352, 4.7, -14.079], [-2.407, 7.59, -13.962], [0.695, 2.21, -13.488], [-4.937, 7.85, -13.376], [-2.055, 5.111, -13.164], [3.068, 4.672, -12.979], [-2.507, 10.242, -12.816], [1.346, 6.125, -12.703], [-0.934, 8.551, -12.574], [-4.58, 11.071, -11.945], [-3.402, 3.57, -11.32], [-1.102, 1.858, -10.448], [-2.245, 10.396, -10.25], [1.833, 2.148, -10.187], [-1.198, 6.333, -10.208], [-2.111, 4.154, -9.141], [-6.23, 8.316, -8.818], [-2.121, 8.317, -8.805], [2.136, 4.261, -8.795], [4.188, 4.15, -7.325], [-0.032, 4.189, -7.446], [0.062, 8.394, -7.437], [-4.174, 8.315, -7.319], [0.003, 2.116, -5.912], [-0.011, 6.28, -5.944], [-4.165, 6.233, -5.877], [-4.173, 10.415, -5.87], [-2.087, 10.436, -4.428], [-6.262, 10.436, -4.428], [2.087, 6.262, -4.428], [-2.087, 6.262, -4.428], [-6.262, 8.349, -2.952], [2.087, 4.174, -2.952], [-2.087, 4.174, -2.952], [-2.087, 8.349, -2.952], [0.0, 8.349, -1.476], [-4.174, 8.349, -1.476], [4.174, 4.174, -1.476], [0.0, 4.174, -1.476], [-4.174, 6.262, 0.0], [-4.174, 10.436, 0.0], [0.0, 2.087, 0.0], [0.0, 6.262, 0.0], [2.087, 6.262, 1.476], [-2.087, 6.262, 1.476], [-2.087, 10.436, 1.476], [2.087, 2.087, 1.476], [-2.087, 4.174, 2.952], [-2.087, 8.349, 2.952], [-6.262, 8.349, 2.952], [2.087, 4.174, 2.952], [4.174, 4.174, 4.428], [0.0, 4.174, 4.428], [0.0, 8.349, 4.428], [-4.174, 8.349, 4.428], [-0.053, 2.089, 5.924], [-0.005, 6.258, 5.906], [-4.12, 6.248, 5.873], [-4.154, 10.442, 5.901], [-2.014, 10.381, 7.322], [2.073, 2.116, 7.338], [2.027, 6.264, 7.448], [-2.074, 6.19, 7.402], [-6.141, 8.336, 8.742], [-2.052, 8.302, 8.827], [-2.054, 4.166, 8.99], [1.961, 4.152, 8.959], [-4.058, 12.127, 10.051], [-4.117, 8.929, 10.211], [-0.015, 8.233, 10.4], [-0.063, 3.241, 10.47], [2.369, 5.418, 11.146], [-3.9, 10.565, 12.204], [-1.819, 9.99, 12.644], [3.666, 4.38, 12.672], [1.343, 6.706, 12.668], [-0.479, 8.163, 12.956], [-2.299, 6.377, 13.381], [0.433, 3.566, 13.342], [-5.382, 8.917, 13.442], [-2.048, 3.945, 14.263], [-4.704, 6.555, 14.352], [0.616, 1.128, 14.37], [-2.825, 8.993, 14.456], [2.87, 3.158, 14.399], [0.23, 5.931, 14.517], [-0.284, 8.427, 15.795], [-3.054, 11.272, 15.821], [2.552, 5.691, 15.8], [-2.253, 6.494, 16.017], [0.405, 3.559, 16.065], [-5.237, 9.007, 16.102], [-5.164, 6.302, 17.249], [0.396, 0.783, 17.281], [-2.401, 3.568, 17.221], [-3.404, 8.1, 17.69], [2.194, 2.549, 17.621], [-0.615, 5.319, 17.666], [-0.86, 7.849, 18.323], [-3.652, 10.632, 18.297], [1.918, 5.072, 18.281], [-2.953, 5.754, 19.171], [-5.746, 8.527, 19.178], [-0.185, 2.975, 19.159], [-5.484, 6.026, 19.872], [0.087, 0.454, 19.882], [-2.69, 3.226, 19.86], [-3.123, 8.383, 20.248], [2.443, 2.808, 20.206], [-0.332, 5.588, 20.234], [-0.44, 8.28, 21.351], [-3.223, 11.058, 21.398], [2.341, 5.48, 21.377], [-2.25, 6.462, 21.722], [-5.037, 9.259, 21.734], [0.539, 3.666, 21.73], [-4.766, 6.739, 22.422], [0.803, 1.16, 22.43], [-1.978, 3.946, 22.392], [-2.655, 8.798, 23.325], [2.884, 3.265, 23.318], [0.082, 6.021, 23.288], [-4.305, 4.354, 23.932], [-7.096, 7.139, 23.984], [-1.588, 1.632, 23.959], [-2.54, 6.156, 24.315], [-5.29, 8.944, 24.334], [0.217, 3.406, 24.342]]}}, {"contact_face": "(100)", "contact_strains_percent": [4.8, 0.1], "area_angstrom2": 69.7, "formula": "In32P37Rh50Sb23", "electron_barrier_eV": 0.26, "hole_barrier_eV": 1.07, "interface_energy_J_per_m2": 0.29, "k_mesh": [4, 4, 1], "largest_force_eV_per_angstrom": 0.073, "relaxation_settled": true, "thickest_mixed_layer_angstrom": 1.3, "contact_atoms": 73, "contact_atoms_over_3.6_angstrom_from_the_semiconductors": 45, "structure_from_the_learned_potential": {"lattice_angstrom": [[8.349, 0.0, 0.0], [0.0, 8.349, 0.0], [-1.322, 3.09, 42.349]], "species": ["Rh", "Rh", "Sb", "Sb", "Sb", "Sb", "Rh", "Rh", "Rh", "Rh", "Rh", "P", "Rh", "P", "P", "Rh", "Sb", "Rh", "Rh", "P", "P", "In", "In", "In", "In", "P", "P", "P", "P", "In", "In", "In", "In", "P", "P", "P", "P", "In", "In", "In", "In", "P", "P", "P", "P", "In", "In", "In", "In", "P", "P", "P", "P", "In", "In", "In", "In", "P", "P", "P", "P", "In", "In", "In", "In", "P", "P", "P", "P", "In", "In", "In", "In", "P", "P", "P", "P", "In", "In", "In", "In", "P", "P", "Rh", "P", "Rh", "Rh", "P", "Rh", "Rh", "Sb", "Sb", "Rh", "Rh", "Rh", "Rh", "Sb", "Sb", "Sb", "Sb", "Rh", "Rh", "Rh", "Rh", "Rh", "Rh", "Rh", "Rh", "Sb", "Sb", "Sb", "Sb", "Rh", "Rh", "Rh", "Rh", "Rh", "Rh", "Rh", "Rh", "Sb", "Sb", "Sb", "Sb", "Rh", "Rh", "Rh", "Rh", "Rh", "Rh", "Rh", "Rh", "Sb", "Sb", "Sb", "Sb", "Rh", "Rh", "Rh", "Rh", "Rh", "Rh"], "cartesian_positions_angstrom": [[7.254, 7.279, -15.817], [7.158, 3.317, -15.654], [1.715, 7.373, -15.812], [1.619, 3.022, -15.535], [5.796, 1.106, -15.379], [5.597, 5.37, -15.142], [3.02, 5.274, -15.083], [3.334, 0.864, -14.787], [8.158, 0.984, -14.133], [0.53, 4.855, -13.776], [4.583, 3.276, -13.67], [7.864, 6.901, -13.605], [1.793, 7.35, -13.096], [2.627, 4.562, -12.948], [4.182, 8.24, -12.915], [1.97, 2.362, -12.88], [7.177, 3.148, -12.841], [4.268, 6.03, -12.506], [6.523, 8.006, -12.219], [0.442, 0.508, -11.98], [4.104, 1.852, -11.928], [2.5, 6.413, -10.518], [5.939, 6.103, -10.458], [6.181, 1.957, -10.283], [1.995, 2.117, -10.209], [2.056, 4.321, -8.945], [6.248, 4.119, -8.887], [6.262, 8.196, -8.849], [2.137, 8.337, -8.823], [4.133, 4.186, -7.406], [4.204, 8.357, -7.328], [0.002, 4.19, -7.404], [0.011, 8.316, -7.391], [4.175, 6.249, -5.902], [4.174, 2.117, -5.912], [-0.0, 6.248, -5.9], [0.006, 2.082, -5.94], [6.262, 2.087, -4.428], [6.262, 6.262, -4.428], [2.087, 2.087, -4.428], [2.087, 6.262, -4.428], [6.262, 4.174, -2.952], [6.262, 0.0, -2.952], [2.087, 4.174, -2.952], [2.087, 0.0, -2.952], [0.0, 8.349, -1.476], [0.0, 4.174, -1.476], [4.174, 8.349, -1.476], [4.174, 4.174, -1.476], [0.0, 2.087, 0.0], [0.0, 6.262, 0.0], [4.174, 2.087, 0.0], [4.174, 6.262, 0.0], [2.087, 6.262, 1.476], [2.087, 2.087, 1.476], [6.262, 6.262, 1.476], [6.262, 2.087, 1.476], [2.087, 0.0, 2.952], [2.087, 4.174, 2.952], [6.262, 0.0, 2.952], [6.262, 4.174, 2.952], [4.174, 4.174, 4.428], [4.174, 8.349, 4.428], [0.0, 4.174, 4.428], [0.0, 0.0, 4.428], [4.125, 6.261, 5.895], [4.187, 2.085, 5.92], [0.018, 6.263, 5.92], [0.014, 2.086, 5.908], [6.287, 2.09, 7.39], [6.228, 6.276, 7.306], [2.094, 2.075, 7.392], [2.09, 6.267, 7.441], [6.255, 4.219, 8.822], [6.263, 8.323, 8.836], [2.033, 4.132, 8.902], [2.06, 0.033, 8.931], [8.292, 7.902, 10.353], [8.278, 4.583, 10.351], [4.17, 4.242, 10.298], [4.197, 8.334, 10.36], [4.471, 2.15, 12.031], [3.178, 6.206, 12.115], [0.904, 6.224, 12.221], [6.567, 2.049, 12.587], [7.332, 8.296, 12.799], [7.337, 4.152, 12.801], [6.329, 6.22, 12.86], [4.552, 7.807, 12.998], [4.547, 4.559, 12.99], [1.516, 3.908, 13.409], [1.517, 0.167, 13.41], [3.271, 2.03, 13.901], [2.643, 6.199, 14.43], [5.963, 2.037, 14.795], [5.966, 6.196, 15.06], [0.176, 6.205, 15.612], [8.367, 2.03, 15.69], [4.433, 8.317, 15.682], [4.43, 4.094, 15.691], [1.674, 4.031, 16.07], [1.674, 8.374, 16.07], [6.958, 4.106, 16.833], [6.956, 8.3, 16.828], [3.724, 6.205, 17.158], [3.785, 2.03, 17.179], [0.637, 6.208, 18.142], [0.637, 2.034, 18.168], [6.262, 6.204, 18.271], [6.255, 2.031, 18.308], [2.158, 4.122, 18.661], [2.155, 8.295, 18.665], [4.784, 4.13, 18.932], [4.786, 8.28, 18.921], [7.798, 4.12, 19.709], [7.796, 8.3, 19.711], [2.926, 6.21, 20.074], [2.949, 2.031, 20.054], [5.978, 6.199, 20.84], [5.966, 2.048, 20.881], [0.304, 6.211, 21.065], [0.298, 2.036, 21.068], [4.48, 4.142, 21.507], [4.502, 8.279, 21.487], [1.793, 4.108, 21.68], [1.786, 8.308, 21.693], [7.077, 4.154, 22.514], [7.067, 8.265, 22.508], [3.672, 6.247, 22.892], [3.674, 1.998, 22.834], [0.596, 6.219, 23.634], [0.614, 2.028, 23.663], [6.288, 6.243, 24.02], [6.283, 2.009, 23.86], [2.094, 4.152, 24.239], [2.123, 8.269, 24.273], [4.808, 4.109, 24.422], [4.801, 8.319, 24.612], [7.829, 4.182, 25.339], [7.881, 8.255, 25.367], [2.844, 6.167, 25.733], [2.976, 2.069, 25.571]]}, "structure_relaxed_in_r2scan": {"lattice_angstrom": [[8.349, 0.0, 0.0], [0.0, 8.349, 0.0], [-1.335, 3.111, 42.456]], "species": ["Rh", "Rh", "Sb", "Sb", "Sb", "Sb", "Rh", "Rh", "Rh", "Rh", "Rh", "P", "Rh", "P", "P", "Rh", "Sb", "Rh", "Rh", "P", "P", "In", "In", "In", "In", "P", "P", "P", "P", "In", "In", "In", "In", "P", "P", "P", "P", "In", "In", "In", "In", "P", "P", "P", "P", "In", "In", "In", "In", "P", "P", "P", "P", "In", "In", "In", "In", "P", "P", "P", "P", "In", "In", "In", "In", "P", "P", "P", "P", "In", "In", "In", "In", "P", "P", "P", "P", "In", "In", "In", "In", "P", "P", "Rh", "P", "Rh", "Rh", "P", "Rh", "Rh", "Sb", "Sb", "Rh", "Rh", "Rh", "Rh", "Sb", "Sb", "Sb", "Sb", "Rh", "Rh", "Rh", "Rh", "Rh", "Rh", "Rh", "Rh", "Sb", "Sb", "Sb", "Sb", "Rh", "Rh", "Rh", "Rh", "Rh", "Rh", "Rh", "Rh", "Sb", "Sb", "Sb", "Sb", "Rh", "Rh", "Rh", "Rh", "Rh", "Rh", "Rh", "Rh", "Sb", "Sb", "Sb", "Sb", "Rh", "Rh", "Rh", "Rh", "Rh", "Rh"], "cartesian_positions_angstrom": [[7.209, 7.29, -15.886], [7.134, 3.319, -15.699], [1.713, 7.338, -15.891], [1.55, 2.961, -15.543], [5.756, 1.097, -15.384], [5.558, 5.342, -15.237], [2.972, 5.232, -15.066], [3.284, 0.818, -14.761], [8.21, 0.997, -14.248], [0.485, 4.752, -13.759], [4.528, 3.266, -13.672], [7.93, 6.83, -13.745], [1.854, 7.161, -13.142], [2.613, 4.549, -12.932], [4.182, 8.149, -12.941], [1.937, 2.34, -12.826], [7.083, 3.067, -12.877], [4.312, 5.964, -12.471], [6.574, 7.976, -12.412], [0.517, 0.431, -12.107], [4.086, 1.782, -11.976], [2.46, 6.409, -10.542], [6.075, 6.222, -10.487], [6.205, 1.933, -10.313], [2.0, 2.103, -10.192], [2.05, 4.326, -8.946], [6.259, 4.151, -8.945], [6.257, 8.237, -8.791], [2.139, 8.324, -8.815], [4.16, 4.213, -7.448], [4.202, 8.377, -7.303], [-0.019, 4.199, -7.419], [0.014, 8.321, -7.367], [4.173, 6.253, -5.893], [4.17, 2.15, -5.909], [-0.002, 6.246, -5.892], [0.007, 2.097, -5.931], [6.262, 2.087, -4.428], [6.262, 6.262, -4.428], [2.087, 2.087, -4.428], [2.087, 6.262, -4.428], [6.262, 4.174, -2.952], [6.262, 0.0, -2.952], [2.087, 4.174, -2.952], [2.087, 0.0, -2.952], [0.0, 8.349, -1.476], [0.0, 4.174, -1.476], [4.174, 8.349, -1.476], [4.174, 4.174, -1.476], [0.0, 2.087, 0.0], [0.0, 6.262, 0.0], [4.174, 2.087, 0.0], [4.174, 6.262, 0.0], [2.087, 6.262, 1.476], [2.087, 2.087, 1.476], [6.262, 6.262, 1.476], [6.262, 2.087, 1.476], [2.087, 0.0, 2.952], [2.087, 4.174, 2.952], [6.262, 0.0, 2.952], [6.262, 4.174, 2.952], [4.174, 4.174, 4.428], [4.174, 8.349, 4.428], [0.0, 4.174, 4.428], [0.0, 0.0, 4.428], [4.156, 6.262, 5.88], [4.222, 2.086, 5.898], [0.056, 6.262, 5.919], [0.045, 2.086, 5.91], [6.311, 2.083, 7.383], [6.256, 6.266, 7.297], [2.146, 2.076, 7.378], [2.142, 6.261, 7.449], [6.29, 4.21, 8.819], [6.301, 8.314, 8.83], [2.159, 4.123, 8.899], [2.17, 0.039, 8.914], [8.392, 7.867, 10.266], [8.382, 4.623, 10.256], [4.263, 4.246, 10.38], [4.279, 8.293, 10.405], [4.49, 2.108, 12.08], [3.316, 6.226, 12.13], [1.011, 6.228, 12.18], [6.573, 2.048, 12.686], [7.336, 8.274, 12.639], [7.331, 4.178, 12.626], [6.25, 6.224, 12.987], [4.614, 7.925, 13.056], [4.616, 4.5, 13.055], [1.431, 3.944, 13.438], [1.448, 0.154, 13.442], [3.163, 2.055, 13.877], [2.642, 6.216, 14.416], [5.828, 2.043, 14.854], [5.837, 6.215, 15.164], [0.076, 6.217, 15.637], [8.256, 2.041, 15.737], [4.29, 8.34, 15.726], [4.288, 4.094, 15.728], [1.549, 4.076, 16.1], [1.548, 8.354, 16.1], [6.804, 4.09, 16.846], [6.805, 8.342, 16.848], [3.648, 6.216, 17.21], [3.751, 2.043, 17.248], [0.573, 6.206, 18.128], [0.6, 2.04, 18.155], [6.199, 6.213, 18.306], [6.202, 2.042, 18.388], [2.084, 4.122, 18.705], [2.076, 8.299, 18.704], [4.703, 4.146, 19.005], [4.699, 8.285, 18.984], [7.806, 4.111, 19.717], [7.811, 8.306, 19.71], [2.827, 6.215, 20.122], [2.838, 2.032, 20.125], [5.936, 6.224, 20.848], [5.936, 2.045, 20.923], [0.248, 6.213, 21.116], [0.268, 2.033, 21.128], [4.442, 4.152, 21.56], [4.448, 8.285, 21.535], [1.752, 4.122, 21.775], [1.754, 8.293, 21.801], [6.984, 4.182, 22.55], [7.005, 8.272, 22.57], [3.686, 6.248, 22.984], [3.698, 2.015, 22.925], [0.562, 6.183, 23.66], [0.596, 2.014, 23.698], [6.265, 6.251, 24.109], [6.259, 2.028, 23.923], [2.081, 4.142, 24.299], [2.103, 8.247, 24.343], [4.773, 4.132, 24.55], [4.772, 8.325, 24.684], [7.798, 4.152, 25.355], [7.925, 8.233, 25.385], [2.725, 6.153, 25.844], [2.913, 2.067, 25.668]]}}], "notes_on_the_results": {"notes": ["in cell 2 the two interfaces together are rich in the semiconductor's anions, as the search could choose among a face's endings and add atoms; a real contact with fewer to draw on could have another barrier", "in 1 of its 2 cells the two crystals have mixed, so the interface isn't abrupt: the barrier there is that of the mixed layer found, and not of the contact's own crystal and face, and the interface energy includes the heat of that reaction, as far as this thin cell and short search let it go", "the search could add or remove atoms at the chemical potentials given, as if from a reservoir, and the interface energy includes what that gained; had the two crystals been their only source, with pure elements left over, the same cells would give 0.48 J/m², or less if those elements reacted in turn"]}, "run_times": ["structure search with the learned potential PET-MAD, 2 runs (138 to 142 atoms): 844 to 1,003 s each on 16 vCPUs (AMD EPYC).", "r²SCAN relaxation in our DFT code, 2 runs (138 to 142 atoms): 212 to 540 s each on 16 vCPUs (AMD EPYC, Intel Xeon).", "r²SCAN single point in our DFT code (138 atoms): 553 s on 16 vCPUs (AMD EPYC).", "r²SCAN single point in our DFT code (142 atoms): 258 s on 16 vCPUs (AMD EPYC)."]}